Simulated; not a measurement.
{"formula": "Mn3NiPt12", "space_group": "P4/mmm", "property": "Bader charges", "method": {"name": "r²SCAN, with Bader's analysis of the density", "program": "our DFT code", "known_error": "In our tests on over 100 crystals, our DFT code's and VASP's mean charges of an element differed by 0.01 e in the median, and by about 0.3 e at most, in perchlorates, where our DFT code's match a calculation with all the electrons."}, "notes": ["Sites are numbered by element in the order of the structure's list, and are given only where an element's atoms differ by 0.05 e or more.", "A Bader charge is not an oxidation state: in a salt it's usually smaller, and in an alloy it also counts how the atoms share the space.", "Our own script averages the atoms' charges, and gives any maximum of the density on a bond between two like atoms of a non-metal or metalloid to those atoms.", "Electrons between the atoms, as in an electride, count as an atom's unless the density has a maximum there.", "The values leave out spin–orbit coupling.", "The remaining notes are on the crystal's structure and ground state.", "r²SCAN can give a metal moments that are too large, or that the real one lacks, and can choose the wrong order."], "values": {"mean_charges_e": {"Mn": 1.13, "Ni": 0.54, "Pt": -0.33}, "charges_of_unlike_sites_e": {"Pt1": -0.38, "Pt2": -0.22, "Pt3": -0.37, "Pt4": -0.37, "Pt5": -0.28}, "mean_basin_volumes_Å3": {"Mn": 9.5, "Ni": 10.0, "Pt": 16.5}}, "structure": {"cell": {"a": 3.894, "c": 15.602}, "sites": [["Mn", "1a", 0, 0, 0], ["Mn", "2g", 0, 0, 0.252], ["Ni", "1b", 0, 0, 0.5], ["Pt", "1c", 0.5, 0.5, 0], ["Pt", "1d", 0.5, 0.5, 0.5], ["Pt", "2h", 0.5, 0.5, 0.2518], ["Pt", "4i", 0, 0.5, 0.1259], ["Pt", "4i", 0, 0.5, 0.3773]], "relaxed_in": "r²SCAN", "starting_structure": "a calculated one from the Alexandria database"}, "ground_state": {"method": "r²SCAN", "program": "our DFT code", "energy_above_hull_meV_per_atom": 8, "magnetic_order": "ferromagnetic"}, "run_times": {"this_property": ["Our DFT code, r²SCAN single point with Bader charges (16 atoms, 1,152 k-points, spin-polarised): 3.7 min on 16 vCPUs (Intel Xeon)."]}}